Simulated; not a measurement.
{"formula": "LaGa4", "space_group": "Imma", "property": "relaxed structure and formation energy", "method": {"name": "r²SCAN", "program": "dft", "known_error": "On alloys and other crystals with few anions or none in our tests, it missed measured formation enthalpies by 0.05 eV per atom and volumes by 1.5% on average. Its competing phases and elements may have used any of our builds. Put on one zero, their energies agreed within 0.13 meV per atom in nine of ten, but about one magnetic run in fifty ended in another state."}, "notes": ["A learned potential took the relaxation's first steps, and DFT finished it. No distortion of lower symmetry was looked for, except any that an order of spins or orbitals brings, so the crystal may be unstable against one.", "The hull is built from a list of measured and predicted phases of these elements, in the same method. Most of those were relaxed by a learned potential and then loosely by DFT, which in a few left the potential's cell as it was.", "The states at the Fermi level are averaged over about 0.1 eV.", "A label such as Ga1 counts that element's sites, in the structure's order.", "The formation energy is relative to double hcp La and α-Ga."], "values": {"formation_energy_eV_per_atom": -0.477, "energy_above_hull_meV_per_atom": 82, "cohesive_energy_eV_per_atom": 3.53, "band_gap_eV": 0.0, "states_at_fermi_level_per_eV_per_atom": 0.42, "unenhanced_sommerfeld_coefficient_mJ_per_K2_per_mol_of_atoms": 0.98, "density_g_per_cm3": 6.73, "volume_Å3_per_atom": 20.62, "magnetic_order": "none", "dimensions_of_bonding": 3, "is_polar": false, "nearest_neighbours_Å": {"Ga–Ga": 2.62, "La–Ga": 3.13}, "neighbours": {"La": "13 Ga at 3.13 to 3.34 Å", "Ga1": "8 Ga (2 at 2.75, 4 at 3.18 and 2 at 3.34 Å, the nearest two 180° apart) and 4 La at 3.23 Å [cuboctahedron]", "Ga2": "10 Ga (4 at 2.86, 2 at 2.97 and 4 at 3.18 Å) and 3 La (1 at 3.13 and 2 at 3.34 Å)", "Ga3": "7 Ga at 2.62 to 2.97 Å and 3 La (2 at 3.22 and 1 at 3.27 Å)"}, "lowest_mixture_of_other_formulas": [{"formula": "LaGa3", "space_group": "C2/m", "share_of_atoms": 0.533, "formation_energy_eV_per_atom": -0.682, "structure_is_by_analogy": true}, {"formula": "LaGa6", "space_group": "C2/m", "share_of_atoms": 0.467, "formation_energy_eV_per_atom": -0.419, "structure_is_from": "our own calculations"}], "energy_above_that_mixture_meV_per_atom": 82}, "structure": {"cell": {"a": 4.475, "b": 6.673, "c": 13.809}, "sites": [["La", "4e", 0, 0.25, 0.3827], ["Ga", "4a", 0, 0, 0], ["Ga", "4e", 0, 0.25, 0.6097], ["Ga", "8h", 0, 0.054, 0.8027]], "relaxed_in": "r²SCAN", "before_relaxation": {"source": "a calculated one from the Alexandria database", "space_group": "Imma", "cell": {"a": 4.442, "b": 6.71, "c": 14.081}, "sites": [["La", "4e", 0, 0.25, 0.3827], ["Ga", "4a", 0, 0, 0], ["Ga", "4e", 0, 0.25, 0.6064], ["Ga", "8h", 0, 0.0485, 0.8032]]}}, "notes_on_the_results": {"notes": ["Another structure of this formula, one built by analogy with a form of LaAl₄, in space group I4/mmm, lies 82 meV per atom below the crystal. That structure has a formation energy of −0.559 eV per atom and 20.5 Å³ per atom, and is listed with 5 atoms in its primitive cell. On its own mesh of k-points, that structure's gap is zero in r²SCAN.", "No moments survive from a start with parallel spins."]}, "run_times": {"relaxation_and_ground_state": ["The learned potential PET-MAD, first guess at the structure, which DFT may not use (10 atoms): 16 s on 4 vCPUs (Intel Xeon).", "r²SCAN single point, 4 runs (10 atoms): from 9 s (160 k-points, light settings) to 24 s (432 k-points) on 4 vCPUs (AMD EPYC), summing to 57 s.", "r²SCAN relaxation, 2 runs (10 atoms): 8 s (432 k-points, 5 steps) and 11 s (192 k-points, 6 steps) on 16 vCPUs (AMD EPYC).", "r²SCAN single point with band energies (10 atoms, 240 k-points, bands at 171 k-points): 7 s on 16 vCPUs (AMD EPYC).", "Together these used 12 vCPU-minutes."]}}